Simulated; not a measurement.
{"formula": "NaAuF5", "space_group": "P-1", "property": "relaxed structure and formation energy", "method": {"name": "r²SCAN", "program": "our DFT code", "known_error": "On oxides and halides in our tests, it missed measured formation enthalpies by 0.07 eV per atom and volumes by 1% on average. Its competing phases and elements may have used any of our builds. Put on one zero, their energies agreed within 0.13 meV per atom in nine of ten, but about one magnetic run in fifty ended in another state."}, "notes": ["The values with spin–orbit coupling rest on a further run, with no atom moved. All the others leave it out. In our tests on six compounds, our DFT code and VASP differed by 0.01 eV per atom on average in the coupling's effect on the formation energy.", "The hull is built from a list of measured and predicted phases of these elements, in the same method. Most of those were relaxed by a learned potential and then loosely by DFT, which in a few left the potential's cell as it was.", "In our tests the cohesive energies of 22 transition metals missed by 0.4 eV per atom on average, and a compound carries its elements' errors in proportion.", "A label such as Au1 counts that element's sites, in the structure's order.", "The formation energy is relative to bcc Na, fcc Au and F₂ molecules.", "Our list of phases has no other structure of this formula, so none was compared.", "In our tests on compounds of Rh, Ir, Pd, Pt or Au with oxygen or a halogen, the gap in r²SCAN was typically 30 to 50% narrower than HSE06's, which may itself be too wide.", "With spin–orbit coupling a gap in r²SCAN is usually too narrow, so it needn't be nearer the real one than the gap without."], "structure": {"cell": {"a": 4.736, "b": 5.206, "c": 8.412, "alpha": 80.4, "beta": 89.01, "gamma": 77.99}, "sites": [["Na", "2i", 0.0322, 0.5254, 0.7139], ["Au", "1a", 0, 0, 0], ["Au", "1f", 0.5, 0, 0.5], ["F", "2i", 0.1404, 0.0808, 0.1936], ["F", "2i", 0.1285, 0.2195, 0.5353], ["F", "2i", 0.2204, 0.6438, 0.0496], ["F", "2i", 0.2928, 0.1361, 0.8744], ["F", "2i", 0.4407, 0.6909, 0.6485]], "relaxed_in": "r²SCAN", "before_relaxation": {"source": "a calculated one from the Alexandria database", "space_group": "P-1", "cell": {"a": 5.31, "b": 5.362, "c": 8.44, "alpha": 79.16, "beta": 89.84, "gamma": 76.1}, "sites": [["Na", "2i", 0.0733, 0.5277, 0.713], ["Au", "1a", 0, 0, 0], ["Au", "1f", 0.5, 0, 0.5], ["F", "2i", 0.1262, 0.0814, 0.1968], ["F", "2i", 0.1613, 0.2359, 0.5249], ["F", "2i", 0.2003, 0.6377, 0.0648], ["F", "2i", 0.2779, 0.1176, 0.8795], ["F", "2i", 0.4174, 0.6977, 0.6401]]}}, "values": {"formation_energy_eV_per_atom": -1.728, "energy_above_hull_meV_per_atom": 23, "cohesive_energy_eV_per_atom": 3.0, "band_gap_eV": 2.14, "gap_is_direct": false, "least_direct_gap_eV": 2.16, "density_g_per_cm3": 5.23, "volume_Å3_per_atom": 14.28, "magnetic_order": "none", "formation_energy_with_spin_orbit_eV_per_atom": -1.756, "band_gap_with_spin_orbit_eV": 1.93, "least_direct_gap_with_spin_orbit_eV": 1.98, "dimensions_of_bonding": 3, "is_polar": false, "nearest_neighbours_Å": {"Au–F": 1.91, "Na–F": 2.3}, "neighbours": {"Na": "7 F (6 at 2.30 to 2.44 and 1 at 2.79 Å) [1 more F at 3.17 Å]", "Au1": "6 F at 1.91 Å [AuF₆ octahedron, angles 85 to 95°]", "Au2": "4 F (2 at 1.93 and 2 at 1.94 Å) [AuF₄ square, angles 85 to 95°]", "F1, F3 and F4": "1 Au at 1.91 Å and 1 Na at 2.30 to 2.44 Å", "F2": "1 Au at 1.94 Å and 2 Na at 2.33 and 2.34 Å", "F5": "1 Au at 1.93 Å and 2 Na at 2.30 and 2.79 Å"}, "shortest_distances_of_other_pairs_Å": {"Na–Au": 3.36, "Na–Na": 3.67}, "lowest_mixture_of_other_formulas": [{"formula": "NaAuF6", "space_group": "R-3", "share_of_atoms": 0.571, "formation_energy_eV_per_atom": -1.629, "structure_is_by_analogy": true}, {"formula": "NaAuF4", "space_group": "I4/mcm", "share_of_atoms": 0.429, "formation_energy_eV_per_atom": -1.915, "structure_is_from": "the Materials Project"}], "energy_above_that_mixture_meV_per_atom": 23}, "notes_on_the_results": {"notes": ["DFT reaches this structure both by itself and after a learned potential has taken the relaxation's first steps. No distortion of lower symmetry was looked for, except any that an order of spins or orbitals brings, so the crystal may be unstable against one.", "Through its 7 F, Na shares edges with 1 Na and 2 Au, and corners with 2 Na and 3 Au. Through its 6 F, Au1 shares edges with 2 Na, and corners with 2 Na. Through its 4 F, Au2 shares edges with 2 Na, and corners with 4 Na.", "No moments survive from a start with parallel spins.", "The band gap is indirect, from the zone-boundary point k = (0, 0.5, 0) to the zone-boundary point k = (0.5, 0.5, 0). The least direct gap lies at the zone-boundary point k = (0.5, 0.5, 0). Here k is in the reciprocal axes of the conventional cell."]}, "run_times": {"relaxation_and_ground_state": ["The learned potential PET-MAD, first guess at the structure, which DFT may not use (14 atoms): 17 s on 4 vCPUs (Intel Xeon).", "Our DFT code, r²SCAN single point, 3 runs (14 atoms): from 7 s (48 k-points, spin-polarised) to 11 s (196 k-points) on 16 vCPUs (Intel Xeon), summing to 27 s.", "Our DFT code, r²SCAN single point (14 atoms, 32 k-points): 12 s on 4 vCPUs (Intel Xeon).", "Our DFT code, r²SCAN relaxation, 3 runs (14 atoms): from 6 s (32 k-points, 2 steps) to 10 s (32 k-points, 8 steps) on 16 vCPUs (Intel Xeon), summing to 23 s.", "Our DFT code, r²SCAN single point with band energies, 2 runs (14 atoms, 60 k-points): 6 s (bands at 45 k-points) and 8 s (bands at 188 k-points) on 16 vCPUs (Intel Xeon).", "Our DFT code, r²SCAN+SOC single point with band energies, 2 runs (14 atoms, 32 k-points): 12 s (with a search for the band edges over many further k-points) and 13 s (bands at 13 k-points) on 16 vCPUs (Intel Xeon).", "Together these used 26 vCPU-minutes."]}}